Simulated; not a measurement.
{"formula": "C5H9ClN6O2", "space_group": "P2_1", "property": "Bader charges", "method": {"name": "r²SCAN+rVV10, with Bader's analysis of the density", "program": "our DFT code", "known_error": "In our tests on over 100 crystals, our DFT code's and VASP's mean charges of an element differed by 0.01 e in the median, and by about 0.3 e at most, in perchlorates, where our DFT code's match a calculation with all the electrons."}, "notes": ["Sites are numbered by element in the order of the structure's list, and are given only where an element's atoms differ by 0.05 e or more.", "A Bader charge is not an oxidation state: in a salt it's usually smaller, and in an alloy it also counts how the atoms share the space.", "Our own script averages the atoms' charges, and gives any maximum of the density on a bond between two like atoms of a non-metal or metalloid to those atoms.", "The remaining notes are on the crystal's structure and ground state.", "In a crystal of molecules, the gap in r²SCAN+rVV10 was typically 35 to 45% narrower than by G₀W₀ in our tests."], "structure": {"cell": {"a": 5.772, "b": 11.141, "c": 7.783, "beta": 113.3}, "sites": [["C", "2a", 0.0448, 0, 0.4393], ["C", "2a", 0.105, 0.1864, 0.7864], ["C", "2a", 0.201, 0.1082, 0.5095], ["C", "2a", 0.2256, 0.1899, 0.6561], ["C", "2a", 0.3086, 0.5111, 0.0974], ["H", "2a", 0.0691, 0.9666, 0.3158], ["H", "2a", 0.0986, 0.93, 0.5464], ["H", "2a", 0.1492, 0.2584, 0.8897], ["H", "2a", 0.1534, 0.5211, 0.5962], ["H", "2a", 0.1276, 0.6718, 0.0042], ["H", "2a", 0.2144, 0.4032, 0.2668], ["H", "2a", 0.4101, 0.5966, 0.907], ["H", "2a", 0.4714, 0.3548, 0.2155], ["H", "2a", 0.4475, 0.9558, 0.0148], ["O", "2a", 0.3976, 0.1178, 0.2968], ["O", "2a", 0.4726, 0.2583, 0.5327], ["N", "2a", 0.0424, 0.5985, 0.2205], ["N", "2a", 0.1453, 0.5993, 0.0928], ["N", "2a", 0.3498, 0.1483, 0.43], ["N", "2a", 0.3436, 0.419, 0.2116], ["N", "2a", 0.3856, 0.2769, 0.6673], ["N", "2a", 0.4302, 0.5214, 0.985], ["Cl", "2a", 0.1888, 0.7932, 0.8293]], "relaxed_in": "r²SCAN+rVV10", "starting_structure": "a measured one from the Crystallography Open Database"}, "values": {"mean_charges_e": {"C": 0.73, "H": 0.31, "O": -0.44, "N": -0.8, "Cl": -0.76}, "charges_of_unlike_sites_e": {"C1": 0.01, "C2": 0.7, "C3": 0.5, "C4": 0.59, "C5": 1.82, "H1": 0.05, "H2": 0.1, "H3": 0.09, "H4": 0.08, "H5": 0.5, "H6": 0.5, "H7": 0.5, "H8": 0.5, "H9": 0.5, "O1": -0.52, "O2": -0.35, "N1": -0.75, "N2": -0.87, "N3": -0.07, "N4": -1.32, "N5": -0.5, "N6": -1.31}, "mean_basin_volumes_Å3": {"C": 8.0, "H": 4.5, "O": 15.5, "N": 13.6, "Cl": 33.0}}, "ground_state": {"method": "r²SCAN+rVV10", "program": "our DFT code", "energy_above_hull_meV_per_atom": 369, "magnetic_order": "none"}, "run_times": {"this_property": ["Our DFT code, r²SCAN+rVV10 single point with Bader charges (46 atoms, 90 k-points): 35 s on 16 vCPUs (AMD EPYC)."]}}